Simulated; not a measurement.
{"formula": "HgSbAs", "space_group": "P3m1", "property": "Mössbauer parameters", "of": {"nucleus": "121Sb"}, "method": {"name": "r²SCAN+rVV10", "program": "dft", "known_error": "In our tests its isomer shifts missed 16 measured ones by 0.5 mm/s on average, and its quadrupole couplings missed 83 measured ones of various elements, three of them Sb's, by 10% in the median."}, "notes": ["The parameters are for atoms at rest. Velocities are for the γ ray of 37.13 keV. The coupling is eQVzz, for the ground level's tabulated quadrupole moment Q of −543 mb (Stone, IAEA, INDC(NDS)-0833, 2021).", "The isomer shift is against InSb, from the density at the nucleus by a straight line that is fitted to the measured shifts of 16 sites. In our tests that line put InSb itself at +0.47 mm/s, and not at zero. How well it ranks similar crystals hasn't been tested.", "Spin–orbit coupling is left out, which can move the gradients at and beside Hg and Sb. In our tests it moved some heavy elements' by next to nothing, and Bi's in Bi₂Se₃ by over half."], "values": {"sites": {"Sb": {"isomer_shift_mm_per_s": -2.91, "quadrupole_coupling_mm_per_s": 1.91, "Vzz_1e21_V_per_m2": -4.35, "asymmetry": 0, "Vzz_axis": "along c"}}}, "structure": {"cell": {"a": 3.986, "c": 5.601}, "sites": [["Hg", "1a", 0, 0, 0], ["Sb", "1b", "1/3", "2/3", 0.383], ["As", "1c", "2/3", "1/3", 0.6501]], "relaxed_in": "r²SCAN+rVV10", "starting_structure": "a calculated one from the Alexandria database"}, "ground_state": {"method": "r²SCAN+rVV10", "program": "dft", "energy_above_hull_meV_per_atom": 59, "magnetic_order": "none"}, "notes_on_the_results": {"notes": ["By Löwdin's projections, Sb's valence shell holds 1.82 s and 3.16 p electrons, of which the p orbital along the axis of Vzz holds 1.13 electrons, and the two across it 1.01 each on average. These counts move charge from anions to cations, so they compare only between sites with like neighbours, and to about 0.03 electron. In our tests an imbalance of under 0.2 electron followed the gradient poorly. In a few test crystals an s electron was worth about −19 mm/s of shift, and a p electron +1."]}, "run_times": {"this_property": ["r²SCAN+rVV10 single point with electric field gradients, 2 runs (3 atoms): 17 s (6,480 k-points) and 18 s (15,360 k-points) on 16 vCPUs (AMD EPYC).", "r²SCAN+rVV10 single point (3 atoms, 3,468 k-points): 33 s on 4 vCPUs (AMD EPYC).", "Together these used 12 vCPU-minutes."]}}